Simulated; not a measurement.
{"formula": "LiBaB9O15", "space_group": "R-3c", "property": "relaxed structure and ground state", "method": {"name": "MS2", "program": "VASP 6.6.1", "in_general": "The crystal is relaxed with density functional theory in VASP, a plane-wave PAW code, using MS2, a meta-GGA functional, with spin. DFT starts from a learned potential's guess (PET-MAD or PET-OMat) where that lies near the starting structure, and from the starting structure too where the guess goes far. A few collinear magnetic orders are tried wherever a moment survives, and the relaxation keeps the starting symmetry unless such an order lowers it. All this is at 0 K, for perfectly ordered crystals, without zero-point energy, spin–orbit coupling, a Hubbard U or long-range dispersion forces. VASP gives the energies, forces and stresses, and our own optimiser moves the atoms and the cell, with the stress corrected for the finite cutoff. In our tests, runs on one structure settled in states up to 0.17 eV per atom apart, and volumes were up to 8% too small."}, "values": {"volume_Å3_per_atom": 11.48, "density_g_per_cm3": 2.68, "formation_energy_eV_per_atom": -2.583, "band_gap_eV": 6.05, "least_direct_gap_eV": 6.05, "magnetic_order": "none"}, "structure": {"cell": {"a": 11.035, "c": 16.985}, "sites": [["Li", "6a", 0, 0, 0.25], ["Ba", "6b", 0, 0, 0], ["B", "18e", 0.4301, 0, 0.25], ["B", "36f", 0.0662, 0.2694, 0.1892], ["O", "18e", 0.1724, 0, 0.25], ["O", "36f", 0.0165, 0.2682, 0.9723], ["O", "36f", 0.1053, 0.5526, 0.7942]], "relaxed_in": "MS2", "starting_structure": "a measured one from the Crystallography Open Database", "before_relaxation": {"space_group": "R-3c", "cell": {"a": 10.964, "c": 17.033}, "sites": [["Li", "6a", 0, 0, 0.25], ["Ba", "6b", 0, 0, 0], ["B", "18e", 0.4306, 0, 0.25], ["B", "36f", 0.0646, 0.268, 0.1887], ["O", "18e", 0.1716, 0, 0.25], ["O", "36f", 0.016, 0.2688, 0.9725], ["O", "36f", 0.1067, 0.5514, 0.7933]]}}, "measured": ["The calculation began from the structure of COD 4336051 (Wu et al., Inorganic Chemistry, 2013, doi:10.1021/ic4015465)."], "notes_on_the_results": {"notes": ["Relaxed LiBaB₉O₁₅: space group R-3c, 52 atoms in the primitive cell, 11.48 Å³ per atom, 2.68 g/cm³", "Neighbours: Li has 3 O at 1.90 Å [LiO₃ trigonal plane]. Ba has 12 O (6 at 2.91 and 6 at 3.07 Å). B1 has 4 O (2 at 1.46 and 2 at 1.47 Å). B2 has 3 O (2 at 1.35 and 1 at 1.40 Å). O1 has 2 B at 1.40 Å (120° apart) and 1 Li at 1.90 Å. O2 and O3 have 2 B at 1.35 to 1.47 Å (119 to 122° apart) and 1 Ba at 2.91 to 3.07 Å.", "Formation energy: −2.583 eV per atom, from bcc Li (space group Im-3m), bcc Ba (space group Im-3m), α-rhombohedral B (space group R-3m) and O₂ molecules.", "Magnetism: no moments survive from a start with parallel spins.", "Band gap (MS2): 6.05 eV, direct, at Γ."]}, "run_times": {"this_calculation": ["The learned potential PET-MAD, first guess at the structure, which DFT may not use (52 atoms): 15 s on 4 vCPUs (AMD EPYC).", "VASP, MS2 single point, 2 runs (52 atoms): 10 min (50 k-points) and 11 min (3×3×3 k-mesh, spin-polarised, light settings) on 16 vCPUs (AMD EPYC).", "The learned potential PET-OMat, finite-difference Hessian to precondition DFT's relaxation (52 atoms): 12 s on 4 vCPUs (AMD EPYC).", "VASP, MS2 relaxation (52 atoms, 3×3×3 k-mesh, 3 steps): 18 min on 16 vCPUs (AMD EPYC).", "VASP, MS2 single point with band energies (52 atoms, 3×3×3 k-mesh, bands at 30 k-points): 22 min on 16 vCPUs (AMD EPYC).", "Together these used 16 vCPU-hours."]}}